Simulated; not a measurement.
{"formula": "La3Pt8Zn", "space_group": "R3m", "property": "Bader charges", "method": {"name": "r²SCAN, with Bader's analysis of the density", "program": "our DFT code", "known_error": "In our tests on over 100 crystals, our DFT code's and VASP's mean charges of an element differed by 0.01 e in the median, and by about 0.3 e at most, in perchlorates, where our DFT code's match a calculation with all the electrons."}, "notes": ["Sites are numbered by element in the order of the structure's list, and are given only where an element's atoms differ by 0.05 e or more.", "A Bader charge is not an oxidation state: in a salt it's usually smaller, and in an alloy it also counts how the atoms share the space.", "Our own script averages the atoms' charges, and gives any maximum of the density on a bond between two like atoms of a non-metal or metalloid to those atoms.", "Electrons between the atoms, as in an electride, count as an atom's unless the density has a maximum there.", "The values leave out spin–orbit coupling."], "structure": {"cell": {"a": 5.486, "c": 26.78}, "sites": [["La", "3a", 0, 0, 0], ["La", "3a", 0, 0, 0.1301], ["La", "3a", 0, 0, 0.5205], ["Pt", "3a", 0, 0, 0.3185], ["Pt", "3a", 0, 0, 0.8195], ["Pt", "9b", 0.1663, 0.8337, 0.4026], ["Pt", "9b", 0.1681, 0.8319, 0.9028], ["Zn", "3a", 0, 0, 0.6526]], "relaxed_in": "r²SCAN", "starting_structure": "a calculated one from the Alexandria database"}, "values": {"mean_charges_e": {"La": 1.61, "Pt": -0.64, "Zn": 0.32}, "charges_of_unlike_sites_e": {"Pt1": -0.56, "Pt2": -0.69, "Pt3": -0.67, "Pt4": -0.63}, "mean_basin_volumes_Å3": {"La": 19.4, "Pt": 19.8, "Zn": 15.9}}, "ground_state": {"method": "r²SCAN", "program": "our DFT code", "energy_above_hull_meV_per_atom": 35, "magnetic_order": "none"}, "run_times": {"this_property": ["Our DFT code, r²SCAN single point with Bader charges (12 atoms, 500 k-points): 68 s on 4 vCPUs (AMD EPYC)."]}}